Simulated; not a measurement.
{"material": "amorphous SiO₂/largely crystalline HfO₂ with an oxide layer of 75% Gd and 25% Dy", "family": "dipole layers between amorphous silica and largely crystalline hafnia", "design": {"dopant": "Dy", "codopant": "Gd", "share": 75}, "added_cations_1e14_per_cm2": {"Dy": 1.81, "Gd": 5.44}, "method": "Learned potentials made this structure. NEP89 quenched the two films, and PET-MAD relaxed them, and then, with every mass set to 25 u, melted the middle of the stack at 5000 K, held it at 3200 K for 4.5 ps, cooled it to 1400 K in 9 ps and then to 100 K, and relaxed it. r²SCAN in VASP at 420 eV (PAW, Γ point, dipole correction) then relaxed it for up to 12 steps, towards 0.12 eV/Å. Atoms tagged 0 stayed where the potentials put them, and those tagged 2 moved as one body. A threshold shift is the vacuum step of a blank, which is the same stack with a layer of HfO₂, less this stack's. The learned potential is poor for open 4f shells, so it melted Y in place of Dy, and only the DFT relaxation tells the two apart. There Dy is trivalent, with its 4f electrons held in the core, so their levels are left out of the gap. The learned potential is poor for open 4f shells, so it melted Y in place of Gd, and only the DFT relaxation tells the two apart. There Gd is trivalent, with its 4f electrons held in the core, so their levels are left out of the gap. Our DFT code has no PAW file of Eu, Gd or Yb with 4f in the core, so VASP calculated these cells. The undoped ones are our DFT code's.", "check_against_measurements": "This method missed its check: for six elements, differences between mean shifts were 0.32 V off, where 0.25 was allowed and predicting no change gives 0.44. That supports a large change's direction, and not its size. The other quantities are unchecked. Measured with Dy alone, in other stacks: about −0.25 V from a 1 nm cap, of which an unknown share reached the interface (Van Elshocht et al., Journal of Vacuum Science and Technology B 27, 209, 2009). Measured with Gd alone, in other stacks: about −0.35 V from a cap of unknown dose, though +0.11 V without the gate's silicon overlayer (Caraveo-Frescas et al., Applied Physics Letters, 2012).", "limits": "There is no silicon channel, gate metal or fixed charge, and the layer was put at the interface by hand. The potentials have no explicit long-range electrostatics. PET-MAD's energies favour large dipoles more than r²SCAN's do, so it probably exaggerates differences between layers. The slab's free faces can set its gap. The melt's height is fixed by an assumed volume for each oxide, which the added thickness mostly repeats.", "note": "This is one small glass. Its step scatters from glass to glass by 0.6 to 1.2 V, depending on the layer, so only the mean of many is a prediction. A state's shares are of its weight inside VASP's PAW spheres, and another division would give other shares.", "caution": "Some of these results are doubtful; see the notes after them.", "zero_of_the_shifts": "The blank only adds HfO₂ to HfO₂, which should shift nothing, yet its vacuum step lies 0.26 ± 0.05 V from that of the stack with no layer, for an unknown cause. So the zero of these shifts is unsure by about that much, and those from the blank were mostly more negative than the measured ones.", "threshold_shift_of_all_cells_V": {"mean": -0.475, "standard_error": 0.069, "cells": 128, "mean_from_the_stack_with_no_layer": -0.21}, "r2SCAN": {"vacuum_step_hafnia_less_silica_eV": -0.281, "slab_gap_eV": 3.849, "highest_filled_state_shares": {"O": 0.92, "Si": 0.0, "Hf": 0.08, "Gd": 0.0, "Dy": 0.0}, "lowest_empty_state_shares": {"O": 0.28, "Si": 0.06, "Hf": 0.09, "Gd": 0.51, "Dy": 0.06}, "threshold_shift_V": -1.141, "largest_force_left_eV_per_angstrom": 0.102, "dopants": {"Dy": {"effective_coordination_number": 5.64, "oxygen_bond_angstrom": 2.299, "share_of_its_oxygens_on_Si": 0.46, "share_of_its_oxygens_on_Hf": 0.46}, "Gd": {"effective_coordination_number": 4.81, "oxygen_bond_angstrom": 2.282, "share_of_its_oxygens_on_Si": 0.61, "share_of_its_oxygens_on_Hf": 0.35}}, "Si_O_Si_bridges": 41, "oxygens_on_one_Si": 14, "O_O_bonds": 0}, "structure_from_the_learned_potentials": {"cell_angstrom": [10.5, 10.5, 29.0], "elements": "O O Si O O O O O O Si Si O Si Si Si O O O Si O O O Si O O O Si Si O O Si O O O Si O Si O O Si O O O O O Si O Si O Si Si O O Si Si Si O O O O O Si O O O O Si Si O O O O Hf Hf O Hf O O Hf O Hf O O Hf Hf O Hf O Hf O O O O O O Hf O O O O O Hf O Hf O O Hf Hf O O Hf O O O O O O O O O Hf O O O O Hf O O Hf Hf Hf O O Hf O Hf Hf O O O O O Hf O O O Gd Dy O O Gd O O O O Gd Gd O O O Gd O Gd Dy", "tags": "10000100011111010100010000011110100100011101110110011100100100010010101011121212111122212122221111112211112121212221212212112212111122222222112211111111111111111111", "positions_angstrom": [[5.286, 4.236, 10.069], [2.27, 1.735, 8.284], [4.449, 5.534, 6.087], [8.019, 7.15, 5.094], [8.524, 3.012, 6.318], [8.721, 4.817, 10.79], [5.318, 6.712, 5.346], [0.569, 9.319, 8.534], [6.514, 10.289, 7.584], [2.805, 0.766, 9.468], [0.833, 7.455, 12.171], [6.016, 8.778, 9.86], [2.577, 3.512, 15.499], [1.131, 0.116, 11.943], [6.81, 8.898, 8.402], [2.44, 2.056, 14.714], [5.598, 1.404, 5.721], [8.341, 9.036, 9.021], [6.651, 0.181, 5.986], [6.735, 7.722, 7.292], [9.37, 0.597, 7.738], [4.833, 1.148, 13.712], [8.494, 4.187, 7.431], [1.124, 5.967, 8.21], [9.398, 8.479, 6.785], [2.342, 7.92, 7.063], [1.857, 1.486, 6.696], [9.71, 3.795, 10.07], [1.408, 4.529, 15.118], [7.426, 7.743, 12.098], [8.973, 1.768, 12.152], [7.057, 4.287, 8.132], [3.056, 5.509, 10.053], [2.818, 5.676, 5.992], [5.484, 4.293, 8.476], [4.043, 4.059, 14.974], [4.62, 2.615, 6.219], [8.17, 0.663, 5.549], [8.886, 5.684, 7.015], [6.008, 7.978, 11.348], [10.256, 0.773, 12.592], [10.124, 8.969, 14.912], [1.88, 10.378, 6.464], [5.28, 6.571, 11.1], [0.76, 4.294, 10.274], [1.474, 5.649, 9.768], [4.791, 5.529, 7.682], [4.884, 4.795, 13.835], [3.168, 9.988, 15.117], [1.972, 9.331, 7.698], [1.638, 6.504, 6.743], [9.454, 2.32, 10.725], [1.508, 0.597, 10.473], [4.369, 5.256, 10.926], [9.27, 1.555, 6.414], [6.573, 7.714, 5.672], [1.016, 6.908, 10.676], [0.367, 1.914, 6.137], [4.869, 4.063, 5.487], [4.09, 1.211, 10.288], [4.868, 2.918, 7.821], [9.285, 6.987, 6.133], [3.149, 9.836, 8.69], [4.081, 4.697, 12.409], [9.59, 3.572, 8.459], [6.321, 9.27, 5.2], [3.27, 0.803, 14.169], [9.541, 9.507, 8.041], [9.976, 6.904, 12.877], [3.066, 2.214, 5.899], [5.215, 6.306, 14.342], [0.346, 6.641, 5.741], [5.087, 4.724, 19.749], [8.426, 4.708, 19.724], [10.043, 0.518, 20.243], [3.153, 0.83, 22.369], [6.575, 0.753, 20.166], [8.403, 9.921, 21.89], [4.992, 9.926, 19.728], [6.652, 7.516, 23.903], [10.408, 1.491, 18.624], [1.657, 2.57, 19.484], [7.794, 10.292, 14.91], [6.465, 1.992, 18.318], [10.153, 6.077, 22.38], [3.149, 4.703, 23.854], [8.406, 3.412, 23.476], [10.223, 5.861, 20.234], [4.904, 8.664, 23.474], [8.783, 8.026, 19.304], [1.404, 7.193, 22.088], [4.902, 1.948, 22.083], [4.903, 7.195, 22.085], [3.151, 9.954, 23.837], [1.763, 8.328, 18.541], [8.248, 9.994, 19.653], [7.151, 9.567, 17.939], [3.366, 0.573, 20.17], [4.598, 8.242, 18.639], [8.688, 5.531, 14.84], [10.151, 7.515, 23.903], [3.153, 6.076, 22.38], [10.102, 7.436, 16.831], [1.284, 4.479, 19.753], [6.589, 8.716, 20.226], [9.855, 9.966, 17.698], [6.652, 6.08, 22.377], [3.143, 1.703, 18.399], [10.157, 2.263, 23.897], [6.881, 3.493, 19.627], [8.403, 8.667, 23.475], [5.135, 5.843, 18.011], [8.408, 4.672, 21.897], [1.407, 1.947, 22.078], [1.398, 9.919, 21.89], [8.382, 1.405, 18.377], [6.655, 9.959, 23.846], [1.389, 5.743, 18.195], [4.908, 9.92, 21.891], [10.158, 4.705, 23.854], [0.048, 7.33, 18.714], [3.153, 2.26, 23.903], [9.941, 3.522, 19.114], [4.609, 3.024, 18.947], [4.898, 4.669, 21.897], [4.902, 3.412, 23.478], [8.02, 5.68, 18.075], [6.653, 4.706, 23.848], [3.194, 6.9, 18.032], [6.711, 7.473, 18.613], [8.481, 9.083, 16.43], [3.189, 5.58, 20.047], [8.402, 7.196, 22.086], [10.155, 0.828, 22.37], [6.653, 2.266, 23.899], [1.403, 8.663, 23.474], [6.653, 0.83, 22.371], [3.155, 7.513, 23.906], [10.152, 9.957, 23.845], [8.404, 1.947, 22.083], [4.898, 0.654, 18.005], [2.771, 3.216, 17.05], [1.406, 3.412, 23.476], [1.403, 4.668, 21.895], [1.537, 0.798, 17.524], [0.553, 9.076, 11.976], [5.425, 0.469, 11.676], [1.286, 9.383, 16.524], [7.679, 0.716, 12.119], [6.671, 5.992, 20.255], [3.785, 7.967, 14.262], [6.357, 4.111, 13.737], [2.76, 7.438, 16.158], [2.019, 7.245, 13.243], [6.752, 2.899, 16.502], [0.229, 6.301, 15.032], [8.896, 9.278, 13.173], [7.144, 7.533, 16.505], [2.486, 0.289, 12.8], [5.058, 8.917, 12.302], [6.982, 5.351, 16.134], [8.613, 2.84, 13.28], [6.952, 1.943, 14.58], [8.125, 5.409, 12.74]]}, "structure_after_r2SCAN": {"cell_angstrom": [10.5, 10.5, 29.0], "elements": "O O Si O O O O O O Si Si O Si Si Si O O O Si O O O Si O O O Si Si O O Si O O O Si O Si O O Si O O O O O Si O Si O Si Si O O Si Si Si O O O O O Si O O O O Si Si O O O O Hf Hf O Hf O O Hf O Hf O O Hf Hf O Hf O Hf O O O O O O Hf O O O O O Hf O Hf O O Hf Hf O O Hf O O O O O O O O O Hf O O O O Hf O O Hf Hf Hf O O Hf O Hf Hf O O O O O Hf O O O Gd Dy O O Gd O O O O Gd Gd O O O Gd O Gd Dy", "tags": "10000100011111010100010000011110100100011101110110011100100100010010101011121212111122212122221111112211112121212221212212112212111122222222112211111111111111111111", "positions_angstrom": [[5.288, 4.249, 10.067], [2.27, 1.735, 8.284], [4.449, 5.534, 6.087], [8.019, 7.15, 5.094], [8.524, 3.012, 6.318], [8.747, 4.872, 10.749], [5.318, 6.712, 5.346], [0.569, 9.319, 8.534], [6.514, 10.289, 7.584], [2.828, 0.78, 9.459], [0.844, 7.548, 12.11], [6.014, 8.79, 9.837], [2.594, 3.653, 15.361], [1.148, 0.176, 11.922], [6.81, 8.898, 8.402], [2.432, 2.202, 14.569], [5.598, 1.404, 5.721], [8.342, 9.036, 9.017], [6.651, 0.181, 5.986], [6.735, 7.722, 7.292], [9.37, 0.597, 7.738], [4.834, 1.245, 13.645], [8.494, 4.187, 7.431], [1.124, 5.967, 8.21], [9.398, 8.479, 6.785], [2.342, 7.92, 7.063], [1.857, 1.486, 6.696], [9.734, 3.832, 10.061], [1.474, 4.687, 14.899], [7.413, 7.733, 12.048], [9.019, 1.835, 12.139], [7.057, 4.287, 8.132], [3.069, 5.526, 9.996], [2.818, 5.676, 5.992], [5.484, 4.293, 8.476], [4.121, 4.108, 14.915], [4.62, 2.615, 6.219], [8.17, 0.663, 5.549], [8.886, 5.684, 7.015], [5.996, 7.995, 11.32], [10.303, 0.858, 12.585], [10.162, 9.136, 14.816], [1.88, 10.378, 6.464], [5.251, 6.608, 11.048], [0.783, 4.315, 10.266], [1.488, 5.669, 9.761], [4.791, 5.529, 7.682], [4.903, 4.89, 13.764], [3.195, 10.168, 15.14], [1.972, 9.331, 7.698], [1.638, 6.504, 6.743], [9.495, 2.364, 10.707], [1.537, 0.658, 10.458], [4.36, 5.284, 10.895], [9.27, 1.555, 6.414], [6.573, 7.714, 5.672], [1.035, 6.943, 10.639], [0.367, 1.914, 6.137], [4.869, 4.063, 5.487], [4.124, 1.253, 10.233], [4.868, 2.918, 7.821], [9.285, 6.987, 6.133], [3.149, 9.836, 8.69], [4.045, 4.753, 12.375], [9.59, 3.572, 8.459], [6.321, 9.27, 5.2], [3.277, 0.921, 14.12], [9.541, 9.507, 8.041], [9.989, 7.017, 12.824], [3.066, 2.214, 5.899], [5.199, 6.406, 14.276], [0.346, 6.641, 5.741], [5.077, 4.96, 19.613], [8.412, 4.927, 19.602], [10.025, 0.777, 20.097], [3.133, 1.083, 22.209], [6.543, 1.002, 20.026], [8.383, 10.175, 21.73], [4.968, 10.164, 19.599], [6.632, 7.77, 23.743], [10.394, 1.734, 18.479], [1.631, 2.818, 19.35], [7.784, 10.418, 14.813], [6.432, 2.223, 18.232], [10.133, 6.331, 22.22], [3.129, 4.957, 23.694], [8.386, 3.666, 23.316], [10.187, 6.092, 20.098], [4.884, 8.918, 23.314], [8.774, 8.322, 19.118], [1.384, 7.447, 21.928], [4.882, 2.201, 21.923], [4.883, 7.449, 21.925], [3.131, 10.207, 23.677], [1.732, 8.532, 18.461], [8.23, 10.27, 19.525], [7.139, 9.834, 17.808], [3.352, 0.818, 20.04], [4.571, 8.475, 18.536], [8.724, 5.665, 14.791], [10.131, 7.769, 23.743], [3.133, 6.33, 22.22], [10.073, 7.705, 16.753], [1.248, 4.707, 19.613], [6.58, 8.98, 20.087], [9.834, 10.288, 17.526], [6.632, 6.333, 22.217], [3.122, 1.938, 18.297], [10.137, 2.516, 23.736], [6.849, 3.753, 19.488], [8.383, 8.921, 23.315], [5.111, 6.081, 17.894], [8.388, 4.925, 21.737], [1.387, 2.201, 21.918], [1.378, 10.172, 21.73], [8.358, 1.666, 18.288], [6.635, 10.213, 23.686], [1.338, 5.968, 18.052], [4.888, 10.174, 21.731], [10.138, 4.959, 23.694], [0.021, 7.54, 18.618], [3.133, 2.513, 23.743], [9.929, 3.775, 18.967], [4.584, 3.276, 18.796], [4.878, 4.923, 21.737], [4.882, 3.666, 23.318], [8.042, 5.93, 17.979], [6.633, 4.96, 23.688], [3.168, 7.113, 17.976], [6.687, 7.726, 18.501], [8.486, 9.286, 16.36], [3.165, 5.828, 19.878], [8.382, 7.45, 21.926], [10.135, 1.082, 22.21], [6.633, 2.519, 23.739], [1.383, 8.916, 23.314], [6.633, 1.084, 22.211], [3.135, 7.767, 23.746], [10.132, 10.211, 23.685], [8.384, 2.2, 21.923], [4.874, 0.892, 17.886], [2.702, 3.398, 16.925], [1.386, 3.665, 23.316], [1.383, 4.921, 21.735], [1.547, 1.002, 17.436], [0.545, 9.154, 11.869], [5.489, 0.539, 11.633], [1.277, 9.598, 16.457], [7.739, 0.783, 12.046], [6.651, 6.241, 20.108], [3.795, 8.128, 14.24], [6.388, 4.249, 13.598], [2.704, 7.594, 16.094], [2.044, 7.392, 13.169], [6.758, 3.11, 16.425], [0.283, 6.479, 15.01], [8.889, 9.345, 13.102], [7.127, 7.757, 16.421], [2.501, 0.289, 12.79], [5.085, 8.973, 12.263], [6.962, 5.539, 16.064], [8.65, 2.912, 13.256], [6.936, 2.08, 14.537], [8.17, 5.517, 12.694]]}, "notes_on_the_results": {"known_limit": "Where our DFT code holds a lanthanide's 4f shell in the core, it uses pslibrary's PAW files with an added f projector. That projector was set by agreement with VASP, so a repeat in VASP isn't wholly independent. "}, "run_times": ["melt and quench of 2 cells with the learned potential PET-MAD, 64 runs (164 atoms): 1,963 to 4,196 s each on 4 vCPUs (AMD EPYC, Intel Xeon).", "r²SCAN relaxation in VASP, 128 runs (164 atoms): 984 to 3,728 s each on 16 vCPUs (AMD EPYC, Intel Xeon).", "HSE06 single point in VASP, 4 runs (164 atoms): 1,331 to 1,927 s each on 16 vCPUs (AMD EPYC, Intel Xeon)."]}